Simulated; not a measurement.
{"formula": "BiNiTeO6", "space_group": "P-31c", "property": "surface energy and band edges", "of": {"face": "(0 0 0 1)", "termination": "half a plane of Bi, with 3 O at 1.43 Å beneath it as cut"}, "method": {"name": "r²SCAN on a slab, with HSE06 for the band edges that are marked so", "program": "dft", "known_error": "Magnets with a gap are untested, and on ten faces of other crystals ionisation energies were on average 0.8 eV too low in r²SCAN and 0.4 eV off in HSE06, and up to 1.7 and 1.1 too low."}, "notes": ["The slab was started in the crystal's magnetic order, and no other was tried at the face.", "The moments are sizes, for each element's outermost atoms, however deep those lie. Each is within a sphere whose radius is about 0.4 of its atom's shortest bond, so a change in that bond at the face changes the value by that alone.", "The cut leaves half of one plane on each side, and a face that ends in a whole plane can have very different values.", "The cut breaks 13.3 Bi–O (2.35 to 2.39 Å) bonds per nm², for the two new faces together.", "The slab's atoms weren't shaken in DFT, so any distortion that orders the orbitals at the face may have been missed. In our tests with a U on six faces whose ions have a choice of orbitals, shaking lowered two surface energies, by 12 and 23%.", "The slab is bare and stoichiometric. A learned potential (PET-OMat) chose its cut and starting positions, from which r²SCAN relaxed it, with its middle held. A reconstruction may have been missed.", "The remaining notes are on the crystal's structure and ground state.", "r²SCAN can choose the wrong magnetic order, or give one to a crystal that really has none."], "caution": "Some of these results are doubtful; see the notes after them.", "values": {"surface_energy_J_per_m2": 0.69, "ionisation_energy_eV": 4.94, "electron_affinity_eV": 4.32, "ionisation_energy_hse06_eV": 5.73, "electron_affinity_hse06_eV": 3.87, "gap_at_face_eV": 0.62, "tensile_surface_stress_averaged_over_directions_N_per_m": -0.2, "outer_atoms_move_out_from_slab_middle_A": {"Bi": -0.34}, "moment_within_spheres_of_topmost_atoms_μB": {"Ni": 0.88}, "their_moment_within_spheres_in_the_crystal_μB": {"Ni": 0.89}}, "structure": {"cell": {"a": 5.107, "c": 10.032}, "sites": [["Bi", "2b", 0, 0, 0], ["Ni", "2c", "1/3", "2/3", 0.25], ["Te", "2d", "2/3", "1/3", 0.25], ["O", "12i", 0.0025, 0.3713, 0.6429]], "relaxed_in": "r²SCAN", "starting_structure": "a calculated one from the Alexandria database", "slab": {"atoms": 108, "thickness_A": 30.1, "surface_cell": {"a": 5.07, "b": 8.92, "gamma": 88.4}}}, "ground_state": {"method": "r²SCAN", "program": "dft", "energy_above_hull_meV_per_atom": 0, "magnetic_order": "antiferromagnetic", "kind_of_order_is_decided_in_this_method": false}, "notes_on_the_results": {"notes": ["In r²SCAN+U (U = 2.4 eV on Ni) the crystal is a metal. Here it's relaxed and cut without the U, which our slabs keep only for closed shells, or for magnets with a clear gap. The slab's d or f electrons may still have settled in other orbitals than the crystal's, which isn't checked directly.", "The values leave out spin–orbit coupling, which takes the crystal's gap from 0.62 to 0.58 eV, and can move both band edges.", "Another cut of this face, which the learned potential puts about as low or lower, wasn't calculated to the end or failed a check.", "The remaining notes are on the crystal's structure and ground state.", "The magnetic order is undecided, since the lowest states are too close to rank with confidence.", "The gap depends on the order: in r²SCAN and on the same k-points, another state, with a net moment of 1.0 μB per formula unit, has a gap that is 0.50 eV narrower.", "A distortion to a lower symmetry strains the crystal by up to 2.1% and shifts atoms by up to 0.08 Å, which is averaged out in the structure that is given.", "Without a U, the gap in r²SCAN of a compound with moments on an open d shell can be several times too narrow."]}, "run_times": {"this_property": ["The learned potential PET-OMat, first guess at the structure, which DFT may not use (18 atoms): 10 s on 4 vCPUs (AMD EPYC).", "The learned potential PET-OMat, screening and relaxations of candidate slabs, 4 runs: from 2.0 min (at most 96 atoms, 1 face) to 10 min (at most 96 atoms, 11 faces) on 16 vCPUs (AMD EPYC), summing to 19 min.", "r²SCAN relaxation in a fixed cell, 8 runs (spin-polarised, cell with vacuum): from 3.7 min (72 atoms, 10 k-points, 9 steps) to 11 min (72 atoms, 15 k-points, 27 steps) on 16 vCPUs (AMD EPYC), summing to 54 min.", "r²SCAN single point, 16 runs (spin-polarised): from 33 s (18 atoms, 144 k-points) to 6.7 min (108 atoms, 24 k-points, cell with vacuum) on 16 vCPUs (AMD EPYC), summing to 35 min.", "r²SCAN single point with band energies, 5 runs (spin-polarised): from 17 s (18 atoms, 108 k-points, bands at 1 k-point) to 12 min (108 atoms, 24 k-points, bands at 29 k-points, cell with vacuum) on 16 vCPUs (AMD EPYC), summing to 33 min.", "r²SCAN single point with band energies (18 atoms, 30 k-points, bands at 1 k-point, spin-polarised): 20 s on 4 vCPUs (AMD EPYC).", "HSE06 single point with band energies (18 atoms, 30 k-points, bands at 5 k-points, spin-polarised): 65 s on 16 vCPUs (AMD EPYC).", "HSE06 single point, 4 runs (8 k-points, spin-polarised, cell with vacuum): from 7.8 min (54 atoms) to 14 min (72 atoms) on 16 vCPUs (AMD EPYC), summing to 44 min.", "Together these used 50 vCPU-hours.", "These runs were for 4 cuts of its faces together."]}}